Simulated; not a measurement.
{"formula": "C20H24N4O8", "space_group": "P-1", "property": "spin–orbit splittings at the band edges", "method": {"name": "r²SCAN with spin–orbit coupling", "program": "dft", "known_error": "In our tests on 11 semiconductors with no atom heavier than tellurium, r²SCAN's split-off energies were typically 5% under the measured ones (in Carrier and Wei, arXiv:cond-mat/0403409), while its gaps are usually too narrow, and its spin splittings have had only one test against measurement (Sakano et al., arXiv:1205.3005)."}, "notes": ["The bands, and so the gap, were made self-consistent with spin–orbit coupling, with no atom moved.", "The crystal has an inversion, which with time reversal keeps every level twofold, so no band's spins are split.", "Coordinates of k are in the reciprocal axes of the conventional cell."], "caution": "The crystal's structure or ground state is in some doubt; see the notes after the results.", "structure": {"cell": {"a": 3.851, "b": 9.318, "c": 13.91, "alpha": 93.47, "beta": 93.93, "gamma": 92.38}, "sites": [["C", "2i", 0.0047, 0.3973, 0.1649], ["C", "2i", 0.0741, 0.0194, 0.5439], ["C", "2i", 0.0939, 0.2767, 0.2168], ["C", "2i", 0.1339, 0.5291, 0.2035], ["C", "2i", 0.1725, 0.172, 0.5762], ["C", "2i", 0.2069, 0.6197, 0.9295], ["C", "2i", 0.3105, 0.2897, 0.2992], ["C", "2i", 0.436, 0.0848, 0.8778], ["C", "2i", 0.4442, 0.0075, 0.0442], ["C", "2i", 0.448, 0.4272, 0.3342], ["H", "2i", -0.0118, 0.1706, 0.1909], ["H", "2i", 0.0742, 0.6295, 0.1718], ["H", "2i", 0.0587, 0.6712, 0.9854], ["H", "2i", 0.1336, 0.9379, 0.5944], ["H", "2i", 0.2407, 0.4474, 0.5656], ["H", "2i", 0.2405, 0.6346, 0.5531], ["H", "2i", 0.2836, 0.5156, 0.9529], ["H", "2i", 0.2643, 0.0901, 0.0614], ["H", "2i", 0.381, 0.1973, 0.3385], ["H", "2i", 0.4416, 0.6877, 0.925], ["H", "2i", 0.452, 0.6433, 0.3105], ["H", "2i", 0.4376, 0.0963, 0.7384], ["O", "2i", 0.0835, 0.2703, 0.5237], ["O", "2i", 0.2726, 0.1926, 0.8917], ["O", "2i", 0.3516, 0.194, 0.6568], ["O", "2i", 0.5239, 0.0339, 0.7924], ["N", "2i", 0.3265, 0.5502, 0.5896], ["N", "2i", 0.3443, 0.5417, 0.286]], "relaxed_in": "r²SCAN+rVV10", "starting_structure": "a measured one from the Crystallography Open Database"}, "values": {"r²SCAN_gap_without_the_coupling_eV": 1.86, "r²SCAN_gap_with_the_coupling_eV": 1.86, "valence_top_at": "zone-boundary point k = (0.5, 0, 0)", "conduction_bottom_at": "Γ", "valence_spin_splitting_meV": 0, "valence_spin_splitting_coefficient_α_eV_Å": 0, "conduction_spin_splitting_meV": 0, "conduction_spin_splitting_coefficient_α_eV_Å": 0}, "ground_state": {"method": "r²SCAN+rVV10", "program": "dft", "energy_above_hull_meV_per_atom": 167, "magnetic_order": "none"}, "notes_on_the_results": {"notes": ["Without the coupling, neither edge is a threefold level that lies clear of the other bands, so no split-off energy is given.", "The remaining notes are on the crystal's structure and ground state.", "Its volume ends 5% smaller than in the measured structure from which it began. The calculation leaves out thermal and zero-point expansion.", "In our tests on crystals of molecules, so narrow a gap in r²SCAN+rVV10 was typically 25 to 40% narrower than HSE06's, which may itself be too narrow."]}, "run_times": {"this_property": ["r²SCAN single point, 2 runs (56 atoms): 10 s (20 k-points) and 25 s (80 k-points) on 16 vCPUs (Intel Xeon).", "r²SCAN single point with band energies, 3 runs (56 atoms, 20 k-points): from 11 s (bands at 15 k-points) to 28 s (bands at 45 k-points) on 16 vCPUs (Intel Xeon), summing to 64 s.", "r²SCAN+SOC single point with band energies (56 atoms, 20 k-points, with a search for the band edges over many further k-points): 84 s on 16 vCPUs (Intel Xeon).", "Together these used 49 vCPU-minutes."]}}